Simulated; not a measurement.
{"formula": "Y2MnNi3P4", "space_group": "P-4m2", "property": "altermagnetism and spin splitting", "method": {"name": "r²SCAN", "program": "dft", "known_error": "Its classing of a given order agreed with a second analysis for all 137 antiferromagnets in our tests, so it is as sure as the calculated order and structure."}, "notes": ["In the calculated order, spins are opposed in all of the Mn–Mn pairs at 3.98 Å and in none at 5.64 Å. The real crystal's pattern can be another.", "The remaining notes are on the crystal's structure and ground state.", "r²SCAN can give a metal moments that are too large, or that the real one lacks, and can choose the wrong order."], "structure": {"cell": {"a": 3.985, "c": 9.243}, "sites": [["Y", "2g", 0, 0.5, 0.2617], ["Mn", "1a", 0, 0, 0], ["Ni", "1b", 0.5, 0.5, 0], ["Ni", "2g", 0, 0.5, 0.6125], ["P", "1c", 0.5, 0.5, 0.5], ["P", "1d", 0, 0, 0.5], ["P", "2g", 0, 0.5, 0.8608]], "relaxed_in": "r²SCAN", "starting_structure": "a calculated one from the Alexandria database"}, "values": {"is_altermagnet": false, "largest_spin_moment_within_a_sphere_μB": 3.19}, "ground_state": {"method": "r²SCAN", "program": "dft", "energy_above_hull_meV_per_atom": 87, "magnetic_order": "antiferromagnetic"}, "notes_on_the_results": {"notes": ["It isn't an altermagnet, since a translation takes one spin's atoms to the other's, which makes the two spins' bands the same at every k-point. None of the orders that were searched is one."]}}